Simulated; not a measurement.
{"formula": "KSrIrH6", "space_group": "F-43m", "property": "orbital make-up of the electronic states", "method": {"name": "r²SCAN, with Löwdin's projections of the states", "program": "our DFT code", "known_error": "In our tests on 61 crystals, our DFT code and VASP agreed within 0.05 eV on a centre and 1 point on a share nine times in ten, but another choice of orbitals often changes a share by 10 to 60% of itself, and typically moves a centre by 0.1 eV, or by 0.3 for an early metal's d and 0.7 for a metal's p."}, "notes": ["Our DFT code projects the states on free atoms' orbitals, made orthogonal by Löwdin's method, and our own script averages over energy, so counts and shares are approximate.", "A shell's centre is the mean energy of the middle 80% of its filled states, over all its element's atoms, and its marks are the means around their 10% and 90% points. Its count includes its share of the bonds, so a formally empty shell has one too.", "Energies are from the valence-band top, and states are counted down to −12 eV, or −17 for K 3p. A shell may have gaps between its marks, so its centre is a mean and needn't be a level. Weight in a distant band can pull a mark far out, and the centre too.", "The shares of the highest filled and the lowest empty state are means over any states that are degenerate with them. Those within 0.3 eV can differ, since a flatter band nearby can outweigh that state.", "The rest of the states lies in shells that aren't named, such as most elements' outer s, or in no orbital, as between the atoms. Most metals' empty p shells aren't projected on, so their neighbours' counts and shares take in part of that weight.", "The empty d shell of Sr is projected on for the shares, and not for the counts.", "The d shell of Sr is wide enough to take in part of the neighbours' states, so its weight in the filled states can be too high.", "These states are calculated without spin–orbit coupling, which would split Ir 5d.", "The remaining notes are on the crystal's structure and ground state.", "The gap in r²SCAN is typically 20 to 30% too narrow, by our tests.", "With spin–orbit coupling a gap in r²SCAN is usually too narrow, so it needn't be nearer the real one than the gap without."], "structure": {"cell": {"a": 7.741}, "sites": [["K", "4a", 0, 0, 0], ["Sr", "4b", 0.5, 0.5, 0.5], ["Ir", "4c", 0.25, 0.25, 0.25], ["H", "24g", 0.0336, 0.25, 0.25]], "relaxed_in": "r²SCAN", "starting_structure": "a calculated one, made by putting other elements into a structure from the Materials Project or the Crystallography Open Database and relaxing it with the learned potential PET-OMat"}, "values": {"filled_shells": {"K 3p": {"electrons_per_atom": 6.0, "centre_eV": -11.73, "lower_mark_eV": -11.8, "upper_mark_eV": -11.7}, "Ir 5d": {"electrons_per_atom": 8.2, "centre_eV": -0.96, "lower_mark_eV": -3.8, "upper_mark_eV": 0.0}, "H 1s": {"electrons_per_atom": 1.3, "centre_eV": -2.08, "lower_mark_eV": -4.8, "upper_mark_eV": -0.8}}, "shares_within_0.3_eV_of_the_valence_band_top_percent": {"Ir 5d": 93, "Sr 4d": 2, "H 1s": 2, "the rest": 2}, "shares_within_0.3_eV_of_the_conduction_band_bottom_percent": {"Sr 4d": 40, "Ir 5d": 30, "H 1s": 20, "the rest": 10}, "shares_of_the_highest_filled_state_percent": {"Ir 5d": 97, "H 1s": 1, "the rest": 2}, "shares_of_the_lowest_empty_state_percent": {"Sr 4d": 38, "Ir 5d": 31, "H 1s": 21, "the rest": 9}}, "ground_state": {"method": "r²SCAN", "program": "our DFT code", "energy_above_hull_meV_per_atom": 0, "magnetic_order": "none"}, "notes_on_the_results": {"notes": ["The highest energy at which K 3p holds most of the states is −11.69 eV, and the next band begins 5.80 eV above that."]}, "run_times": {"this_property": ["Our DFT code, r²SCAN single point with density of states, 2 runs (9 atoms, 6×6×6 k-mesh, 13×13×13 k-mesh for the density of states): 21 to 22 s each on 4 vCPUs (Intel Xeon).", "Of these, the runs added for the analysis of the shells (methods run: r²SCAN) used 84 vCPU-seconds.", "Of these, the runs added for the analysis of the band edges (methods run: r²SCAN) used 88 vCPU-seconds.", "A calculation may also rest on runs that weren't added for it."]}}